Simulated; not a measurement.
{"formula": "Ba4AuS3", "space_group": "Pmmm", "property": "electric field gradients and quadrupole couplings", "method": {"name": "r²SCAN+rVV10", "program": "dft", "known_error": "In our tests on 74 crystals, none a known magnet or with a U, 83 quadrupole couplings lay typically 10% from the measured ones, but small ones can be far off, and in four salts with nearly degenerate d orbitals Fe's Mössbauer splittings were mostly 1.6 to 3 times too large."}, "notes": ["The gradients are for atoms at rest. Vzz is the tensor's principal value of largest size. A coupling is the size of eQVzz/h, for the isotope's tabulated quadrupole moment Q (Stone, IAEA, INDC(NDS)-0833, 2021). A site's number counts its element's sites in the structure's order. The gradients are calculated with harder PAW data than usual, which can change the gradients at elements other than Au by about a tenth.", "Spin–orbit coupling is left out, which can move the gradients at and beside Au. In our tests it moved some heavy elements' by next to nothing, and Bi's in Bi₂Se₃ by over half.", "The gradients are those of the magnetic state, whose order, uneven filling of the orbitals or slight distortion can give a site a gradient or an asymmetry that the structure's symmetry forbids. Where it makes a site's atoms differ, the largest is given. An NQR line leaves out the hyperfine field of that order, which would split it."], "caution": "The crystal's structure or ground state is in some doubt; see the notes after the results.", "structure": {"cell": {"a": 4.501, "b": 6.414, "c": 9.268}, "sites": [["Ba", "1a", 0, 0, 0], ["Ba", "1c", 0, 0, 0.5], ["Ba", "2t", 0.5, 0.5, 0.2619], ["Au", "1e", 0, 0.5, 0], ["S", "1g", 0, 0.5, 0.5], ["S", "2s", 0.5, 0, 0.2532]], "relaxed_in": "r²SCAN+rVV10", "starting_structure": "a calculated one from the Open Quantum Materials Database"}, "values": {"sites": {"Ba1": {"Vzz_1e21_V_per_m2": 11.3, "asymmetry": 0.1, "isotope": "137Ba", "quadrupole_coupling_size_MHz": 64.4, "highest_NQR_line_MHz": 32.2}, "Ba2": {"Vzz_1e21_V_per_m2": -1.19, "asymmetry": 0.67, "isotope": "137Ba", "quadrupole_coupling_size_MHz": 6.77, "highest_NQR_line_MHz": 3.63}, "Ba3": {"Vzz_1e21_V_per_m2": 6.53, "asymmetry": 0.33, "isotope": "137Ba", "quadrupole_coupling_size_MHz": 37.3, "highest_NQR_line_MHz": 19.0}, "S1": {"Vzz_1e21_V_per_m2": 0.46, "asymmetry": 0.02, "isotope": "33S", "quadrupole_coupling_size_MHz": 0.78, "highest_NQR_line_MHz": 0.39}, "S2": {"Vzz_1e21_V_per_m2": -0.23, "asymmetry": 0.01, "isotope": "33S", "quadrupole_coupling_size_MHz": 0.383, "highest_NQR_line_MHz": 0.192}}}, "ground_state": {"method": "r²SCAN+rVV10", "program": "dft", "energy_above_hull_meV_per_atom": 90, "magnetic_order": "ferromagnetic", "kind_of_order_is_decided_in_this_method": false}, "notes_on_the_results": {"notes": ["By Löwdin's projections, Au's d orbitals hold 9.73 electrons, and dxy + dx²−y² − (dxz + dyz)/2 − dz² is −0.01, with z along the axis of Vzz. These counts move charge from anions to cations, so they compare only between sites with like neighbours, and to about 0.03 electron. A positive imbalance makes Vzz more positive, but uneven p orbitals, which aren't counted, often outweigh it.", "At Ba1, Ba2, Ba3, S1 and S2, a coarser mesh of k-points may change the gradient by up to a quarter, or by 0.04 × 10²¹ V/m² where it is small.", "The remaining notes are on the crystal's structure and ground state.", "The magnetic order is undecided, since no order with opposed spins was tried. DFT often gives a metal weak moments that the real one lacks, so this one's may not be real.", "Spin–orbit coupling takes the ground state's density of states at the Fermi level from 0.51 to 0.37 per eV per atom."]}, "run_times": {"this_property": ["r²SCAN+rVV10 single point with electric field gradients, 2 runs (8 atoms, spin-polarised, 800 eV cutoff): 2.5 min (700 k-points) and 10 min (1,404 k-points) on 16 vCPUs (Intel Xeon).", "r²SCAN+rVV10 single point (8 atoms, 320 k-points, spin-polarised): 48 s on 16 vCPUs (Intel Xeon).", "Together these used 3.7 vCPU-hours."]}}